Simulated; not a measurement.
{"formula": "Au3InAl", "space_group": "P2_1/m", "property": "orbital make-up of the electronic states", "method": {"name": "r²SCAN, with Löwdin's projections of the states", "program": "our DFT code", "known_error": "In our tests on 61 crystals, our DFT code and VASP agreed within 0.05 eV on a centre and 1 point on a share nine times in ten, but another choice of orbitals often changes a share by 10 to 60% of itself, and typically moves a centre by 0.1 eV, or by 0.3 for an early metal's d and 0.7 for a metal's p."}, "notes": ["Our DFT code projects the states on free atoms' orbitals, made orthogonal by Löwdin's method, and our own script averages over energy, so counts and shares are approximate.", "A shell's centre is the mean energy of the middle 80% of its filled states, over all its element's atoms, and its marks are the means around their 10% and 90% points. Its count includes its share of the bonds, so a formally empty shell has one too.", "Energies are from the Fermi level, and states are counted down to −12 eV, or −17 for In 5s, In 5p and Al 3p. A shell may have gaps between its marks, so its centre is a mean and needn't be a level. Weight in a distant band can pull a mark far out, and the centre too.", "Densities of states are of both spins, and are converged to about 5%, except beside narrow peaks and in dips. Those at the Fermi level are averaged over about 0.1 eV, so beside a steep edge they take in its tail.", "The rest of the states lies in shells that aren't named, such as most elements' outer s, or in no orbital, as between the atoms. Most metals' empty p shells aren't projected on, so their neighbours' counts and shares take in part of that weight.", "These states are calculated without spin–orbit coupling, which would split Au 5d and In 5p."], "values": {"filled_shells": {"Au 5d": {"electrons_per_atom": 9.6, "centre_eV": -5.19, "lower_mark_eV": -6.8, "upper_mark_eV": -3.6}, "In 5s": {"electrons_per_atom": 1.3, "centre_eV": -5.48, "lower_mark_eV": -8.7, "upper_mark_eV": -0.8}, "In 5p": {"electrons_per_atom": 2.1, "centre_eV": -4.0, "lower_mark_eV": -7.9, "upper_mark_eV": -0.7}, "Al 3p": {"electrons_per_atom": 2.4, "centre_eV": -4.67, "lower_mark_eV": -8.4, "upper_mark_eV": -0.8}}, "states_at_the_fermi_level_per_eV_per_atom": 0.26, "mean_states_per_eV_per_atom_in_ranges_from_the_fermi_level": {"−1.5 to 0 eV": 0.31, "−0.3 to 0 eV": 0.26, "0 to 0.3 eV": 0.28, "0 to 1.5 eV": 0.31}, "shares_at_the_fermi_level_percent": {"In 5p": 22, "Al 3p": 18, "Au 5d": 16, "In 5s": 11, "the rest": 32}, "states_at_the_fermi_level_per_eV_per_atom_of_its_element": {"Au 5d": 0.071, "In 5s": 0.14, "In 5p": 0.28, "Al 3p": 0.24}}, "structure": {"cell": {"a": 5.4, "b": 4.358, "c": 8.08, "beta": 90.77}, "sites": [["Au", "2e", 0.0521, 0.25, 0.2226], ["Au", "2e", 0.1569, 0.25, 0.5783], ["Au", "2e", 0.6584, 0.25, 0.9446], ["In", "2e", 0.5369, 0.25, 0.3392], ["Al", "2e", 0.1628, 0.25, 0.9023]], "relaxed_in": "r²SCAN", "starting_structure": "a calculated one from the Alexandria database"}, "ground_state": {"method": "r²SCAN", "program": "our DFT code", "energy_above_hull_meV_per_atom": 48, "magnetic_order": "none"}, "notes_on_the_results": {"notes": ["Within 1.5 eV of the Fermi level the density of states, per eV and atom and averaged over about 0.1 eV, is highest (0.34) at −0.75 eV. Within 1.5 eV of the Fermi level it is lowest (0.26) at the Fermi level."]}, "run_times": {"this_property": ["Our DFT code, r²SCAN single point with density of states (10 atoms, 280 k-points, 1,440-point k-mesh for the density of states): 39 s on 16 vCPUs (AMD EPYC)."]}}